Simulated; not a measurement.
{"formula": "VW", "space_group": "Cmmm", "property": "plasma frequency and Fermi velocity", "method": {"name": "r²SCAN", "program": "The DFT code and BoltzTraP2 26.3.1", "known_error": "In our tests on 28 metals, its plasma frequencies missed the measured ones by 13% in the median and were mostly too high, most of all in the magnets Fe and FeSn, at 1.7 and 2.6 times the measured."}, "notes": ["BoltzTraP2 interpolated the bands from 978 irreducible k-points. The sums over the Fermi surface are at 300 K, without spin–orbit coupling. The plasma frequency is Drude's, unscreened. All electrons are taken to have one mean free path λ, which isn't calculated. Correlations that make electrons heavier are left out."], "values": {"plasma_frequency_eV": 7.17, "rms_fermi_velocity_1e5_m_per_s": 5.47, "resistivity_times_mean_free_path_1e-16_ohm_m2": 5.95, "lowest_plasma_frequency_eV": 7.05, "highest_plasma_frequency_eV": 7.35, "resistivity_times_mean_free_path_along_best_axis_1e-16_ohm_m2": 5.6, "resistivity_times_mean_free_path_along_worst_axis_1e-16_ohm_m2": 6.16}, "structure": {"cell": {"a": 3.083, "b": 4.439, "c": 4.265}, "sites": [["V", "2a", 0, 0, 0], ["W", "2c", 0.5, 0, 0.5]], "relaxed_in": "r²SCAN", "starting_structure": "a calculated one from the Materials Project"}, "ground_state": {"method": "r²SCAN", "program": "dft", "energy_above_hull_meV_per_atom": 14, "magnetic_order": "none"}, "notes_on_the_results": {"notes": ["The plasma frequency is 7.35 eV along b, 7.10 along a and 7.05 along c, with a root mean square of 7.17. On their own k-mesh, these sums have 0.96 states per eV and atom at the Fermi level.", "The resistivity times λ is 5.60 × 10⁻¹⁶ Ω m² along b, 6.15 along c and 6.16 along a, with a harmonic mean of 5.95.", "The remaining notes are on the crystal's structure and ground state.", "The crystal lies 14 meV per atom above another structure of this formula, one from OQMD in space group Imma."]}, "run_times": {"this_property": ["r²SCAN single point with band energies, 3 runs (2 atoms, 1,512 k-points): from 7 s (bands at 320 k-points) to 10 s (bands at 410 k-points) on 4 vCPUs (AMD EPYC), summing to 25 s.", "BoltzTraP2, band interpolation and Boltzmann transport, 2 runs (2 atoms, 4 bands): 11 s (410 irreducible k-points) and 13 s (978 irreducible k-points) on 4 vCPUs (Intel Xeon).", "Together these used 3.3 vCPU-minutes."]}}